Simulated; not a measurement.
{"formula": "FeRuIrGa", "space_group": "F-43m", "property": "magnetic ground state among collinear orders", "method": {"name": "r²SCAN", "program": "dft", "known_error": "On metals of V to Ni other than oxides and halides in our tests, it told rightly whether a magnet has a net moment or is an antiferromagnet in 82 of 96, made strong magnets' net moments 14% too large on average, and gave moments to 13 of 22 that have no magnetic order. Its competing phases and elements may have used any of our builds. Put on one zero, their energies agreed within 0.13 meV per atom in nine of ten, but about one magnetic run in fifty ended in another state."}, "notes": ["The moments are spins alone, and a site's is that within a sphere whose radius is about 0.4 of its atom's shortest bond.", "The values with spin–orbit coupling rest on a further run, with no atom moved and the spins started along c. All the others leave it out.", "The polarisation is averaged over about 0.1 eV.", "Moments that are too large can reverse the polarisation's sign, as they do in iron.", "In our tests r²SCAN made most magnetic metals' net moments too large, a few by over half. A weak moment can be several times too large, and even a large one may not be real."], "caution": "Some of these results are doubtful; see the notes after them.", "values": {"magnetic_order": "ferromagnetic", "kind_of_order_is_decided_in_this_method": true, "net_moment_μB_per_formula_unit": 4.2, "magnetisation_T": 0.91, "site_moments_μB": {"Fe": 3.31, "Ru": 0.57, "Ir": 0.39}, "spin_polarisation_at_fermi_level_percent": 59, "with_spin_orbit": {"sizes_of_spin_moments_μB": {"Fe": 3.3, "Ru": 0.57, "Ir": 0.38}, "net_spin_moment_μB_per_formula_unit": 4.18}, "without_it_on_the_same_k_points": {"sizes_of_spin_moments_μB": {"Fe": 3.31, "Ru": 0.57, "Ir": 0.39}, "net_spin_moment_μB_per_formula_unit": 4.19}, "list_of_orders": [{"order": "parallel spins", "energy_meV_per_magnetic_atom": 0}, {"order": "spins opposed in 1/4 of the Fe–Fe pairs at 4.23 Å and half at 5.99 Å", "energy_meV_per_magnetic_atom": 53}, {"order": "spins opposed in half of the Fe–Fe pairs at 4.23 Å and all at 5.99 Å", "energy_meV_per_magnetic_atom": 130}, {"order": "spins opposed in 2/3 of the Fe–Fe pairs at 4.23 Å and none at 5.99 Å", "energy_meV_per_magnetic_atom": 161}]}, "structure": {"cell": {"a": 5.989}, "sites": [["Fe", "4a", 0, 0, 0], ["Ru", "4c", 0.25, 0.25, 0.25], ["Ir", "4d", 0.75, 0.75, 0.75], ["Ga", "4b", 0.5, 0.5, 0.5]], "relaxed_in": "r²SCAN", "starting_structure": "a calculated one from the Alexandria database"}, "ground_state": {"method": "r²SCAN", "program": "dft", "energy_above_hull_meV_per_atom": 0}, "notes_on_the_results": {"notes": ["By their coarse meshes of k-points, the list's energies can be several meV off.", "This is the lowest state found from seven collinear starts. The list's distances and energies, per Fe, are from rougher runs with fewer k-points, on the structure relaxed from parallel spins. With the two compared states relaxed and with the full k-points, the best other state of short period (spins opposed in half of the pairs at 4.23 Å and all at 5.99 Å) lies 133 meV per Fe higher. An order that turns over less often, as with two layers up and two down, or unevenly, as with one spin in four, lies closer to parallel spins, at +58 meV per Fe with the full k-points, but isn't counted as the best other state. The list leaves out further states, from +164 up."]}}